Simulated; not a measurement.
{"formula": "Hf2ON2", "space_group": "P1", "property": "electric field gradients and quadrupole couplings", "method": {"name": "r²SCAN", "program": "dft", "known_error": "In our tests on 74 crystals, 83 quadrupole couplings of various elements lay typically 10% from the measured ones, and within 25% four times in five, though small ones can be far off."}, "notes": ["The gradients are for atoms at rest. Vzz is the tensor's principal value of largest size. A coupling is the size of eQVzz/h, for the isotope's tabulated quadrupole moment Q (Stone, IAEA, INDC(NDS)-0833, 2021). A site's number counts its element's sites in the structure's order.", "Spin–orbit coupling is left out, which can move the gradients at and beside Hf. In our tests it moved some heavy elements' by next to nothing, and Bi's in Bi₂Se₃ by over half.", "The remaining notes are on the crystal's structure and ground state.", "The gap in r²SCAN is typically 20 to 30% too narrow, by our tests."], "caution": "Some of these results are doubtful; see the notes after them.", "values": {"sites": {"Hf1": {"Vzz_1e21_V_per_m2": 32.6, "asymmetry": 0.43, "isotope": "177Hf", "quadrupole_coupling_size_MHz": 2653, "highest_NQR_line_MHz": 558}, "Hf2": {"Vzz_1e21_V_per_m2": 31.8, "asymmetry": 0.37, "isotope": "177Hf", "quadrupole_coupling_size_MHz": 2590, "highest_NQR_line_MHz": 547}, "Hf3": {"Vzz_1e21_V_per_m2": -11.0, "asymmetry": 0.4, "isotope": "177Hf", "quadrupole_coupling_size_MHz": 893, "highest_NQR_line_MHz": 188}, "Hf4": {"Vzz_1e21_V_per_m2": -21.7, "asymmetry": 0.75, "isotope": "177Hf", "quadrupole_coupling_size_MHz": 1770, "highest_NQR_line_MHz": 356}, "Hf5": {"Vzz_1e21_V_per_m2": -25.6, "asymmetry": 0.62, "isotope": "177Hf", "quadrupole_coupling_size_MHz": 2085, "highest_NQR_line_MHz": 429}, "Hf6": {"Vzz_1e21_V_per_m2": -18.7, "asymmetry": 0.72, "isotope": "177Hf", "quadrupole_coupling_size_MHz": 1523, "highest_NQR_line_MHz": 309}, "Hf7": {"Vzz_1e21_V_per_m2": -29.6, "asymmetry": 0.74, "isotope": "177Hf", "quadrupole_coupling_size_MHz": 2413, "highest_NQR_line_MHz": 487}, "Hf8": {"Vzz_1e21_V_per_m2": 24.5, "asymmetry": 0.68, "isotope": "177Hf", "quadrupole_coupling_size_MHz": 1995, "highest_NQR_line_MHz": 407}, "Hf9": {"Vzz_1e21_V_per_m2": 32.4, "asymmetry": 0.37, "isotope": "177Hf", "quadrupole_coupling_size_MHz": 2641, "highest_NQR_line_MHz": 558}, "Hf10": {"Vzz_1e21_V_per_m2": 31.9, "asymmetry": 0.41, "isotope": "177Hf", "quadrupole_coupling_size_MHz": 2596, "highest_NQR_line_MHz": 547}, "Hf11": {"Vzz_1e21_V_per_m2": -17.6, "asymmetry": 0.89, "isotope": "177Hf", "quadrupole_coupling_size_MHz": 1431, "highest_NQR_line_MHz": 280}, "Hf12": {"Vzz_1e21_V_per_m2": -11.3, "asymmetry": 0.38, "isotope": "177Hf", "quadrupole_coupling_size_MHz": 922, "highest_NQR_line_MHz": 195}, "Hf13": {"Vzz_1e21_V_per_m2": 24.9, "asymmetry": 0.74, "isotope": "177Hf", "quadrupole_coupling_size_MHz": 2033, "highest_NQR_line_MHz": 410}, "Hf14": {"Vzz_1e21_V_per_m2": 19.4, "asymmetry": 0.96, "isotope": "177Hf", "quadrupole_coupling_size_MHz": 1580, "highest_NQR_line_MHz": 305}, "Hf15": {"Vzz_1e21_V_per_m2": -16.9, "asymmetry": 0.75, "isotope": "177Hf", "quadrupole_coupling_size_MHz": 1374, "highest_NQR_line_MHz": 277}, "Hf16": {"Vzz_1e21_V_per_m2": -20.0, "asymmetry": 0.85, "isotope": "177Hf", "quadrupole_coupling_size_MHz": 1627, "highest_NQR_line_MHz": 321}, "O1": {"Vzz_1e21_V_per_m2": 2.42, "asymmetry": 0.8, "isotope": "17O", "quadrupole_coupling_size_MHz": 1.5, "highest_NQR_line_MHz": 0.409}, "O2": {"Vzz_1e21_V_per_m2": 2.05, "asymmetry": 0.61, "isotope": "17O", "quadrupole_coupling_size_MHz": 1.27, "highest_NQR_line_MHz": 0.358}, "O3": {"Vzz_1e21_V_per_m2": 1.99, "asymmetry": 0.93, "isotope": "17O", "quadrupole_coupling_size_MHz": 1.23, "highest_NQR_line_MHz": 0.33}, "O4": {"Vzz_1e21_V_per_m2": 2.17, "asymmetry": 0.67, "isotope": "17O", "quadrupole_coupling_size_MHz": 1.34, "highest_NQR_line_MHz": 0.376}, "O5": {"Vzz_1e21_V_per_m2": -2.15, "asymmetry": 0.83, "isotope": "17O", "quadrupole_coupling_size_MHz": 1.33, "highest_NQR_line_MHz": 0.362}, "O6": {"Vzz_1e21_V_per_m2": 1.64, "asymmetry": 0.98, "isotope": "17O", "quadrupole_coupling_size_MHz": 1.02, "highest_NQR_line_MHz": 0.27}, "O7": {"Vzz_1e21_V_per_m2": -1.62, "asymmetry": 0.91, "isotope": "17O", "quadrupole_coupling_size_MHz": 1.01, "highest_NQR_line_MHz": 0.27}, "O8": {"Vzz_1e21_V_per_m2": 1.75, "asymmetry": 0.78, "isotope": "17O", "quadrupole_coupling_size_MHz": 1.08, "highest_NQR_line_MHz": 0.297}, "N1": {"Vzz_1e21_V_per_m2": 1.15, "asymmetry": 0.8, "Vzz_axis": "at 75° to its shortest bond (to Hf)", "isotope": "14N", "quadrupole_coupling_size_MHz": 0.57, "highest_NQR_line_MHz": 0.542}, "N2": {"Vzz_1e21_V_per_m2": -1.34, "asymmetry": 0.34, "Vzz_axis": "at 58° to its shortest bond (to Hf)", "isotope": "14N", "quadrupole_coupling_size_MHz": 0.662, "highest_NQR_line_MHz": 0.553}, "N3": {"Vzz_1e21_V_per_m2": 1.18, "asymmetry": 0.41, "Vzz_axis": "at 77° to its shortest bond (to Hf)", "isotope": "14N", "quadrupole_coupling_size_MHz": 0.581, "highest_NQR_line_MHz": 0.495}, "N4": {"Vzz_1e21_V_per_m2": -1.57, "asymmetry": 0.77, "Vzz_axis": "at 25° to its shortest bond (to Hf)", "isotope": "14N", "quadrupole_coupling_size_MHz": 0.775, "highest_NQR_line_MHz": 0.73}, "N5": {"Vzz_1e21_V_per_m2": 1.22, "asymmetry": 0.82, "Vzz_axis": "at 74° to its shortest bond (to Hf)", "isotope": "14N", "quadrupole_coupling_size_MHz": 0.602, "highest_NQR_line_MHz": 0.575}, "N6": {"Vzz_1e21_V_per_m2": 1.47, "asymmetry": 0.72, "Vzz_axis": "at 61° to its shortest bond (to Hf)", "isotope": "14N", "quadrupole_coupling_size_MHz": 0.726, "highest_NQR_line_MHz": 0.675}, "N7": {"Vzz_1e21_V_per_m2": 1.37, "asymmetry": 0.9, "Vzz_axis": "at 80° to its shortest bond (to Hf)", "isotope": "14N", "quadrupole_coupling_size_MHz": 0.678, "highest_NQR_line_MHz": 0.66}, "N8": {"Vzz_1e21_V_per_m2": 1.33, "asymmetry": 0.67, "Vzz_axis": "at 55° to its shortest bond (to Hf)", "isotope": "14N", "quadrupole_coupling_size_MHz": 0.656, "highest_NQR_line_MHz": 0.603}, "N9": {"Vzz_1e21_V_per_m2": 1.22, "asymmetry": 0.09, "Vzz_axis": "at 59° to its shortest bond (to Hf)", "isotope": "14N", "quadrupole_coupling_size_MHz": 0.603, "highest_NQR_line_MHz": 0.466}, "N10": {"Vzz_1e21_V_per_m2": 1.42, "asymmetry": 0.49, "Vzz_axis": "at 75° to its shortest bond (to Hf)", "isotope": "14N", "quadrupole_coupling_size_MHz": 0.704, "highest_NQR_line_MHz": 0.615}, "N11": {"Vzz_1e21_V_per_m2": 1.41, "asymmetry": 0.71, "Vzz_axis": "at 35° to its shortest bond (to Hf)", "isotope": "14N", "quadrupole_coupling_size_MHz": 0.695, "highest_NQR_line_MHz": 0.644}, "N12": {"Vzz_1e21_V_per_m2": -1.03, "asymmetry": 0.78, "Vzz_axis": "at 38° to its shortest bond (to Hf)", "isotope": "14N", "quadrupole_coupling_size_MHz": 0.507, "highest_NQR_line_MHz": 0.479}, "N13": {"Vzz_1e21_V_per_m2": 1.14, "asymmetry": 0.9, "Vzz_axis": "at 67° to its shortest bond (to Hf)", "isotope": "14N", "quadrupole_coupling_size_MHz": 0.564, "highest_NQR_line_MHz": 0.55}, "N14": {"Vzz_1e21_V_per_m2": 1.49, "asymmetry": 0.46, "Vzz_axis": "at 71° to its shortest bond (to Hf)", "isotope": "14N", "quadrupole_coupling_size_MHz": 0.735, "highest_NQR_line_MHz": 0.637}, "N15": {"Vzz_1e21_V_per_m2": -1.36, "asymmetry": 0.43, "Vzz_axis": "at 28° to its shortest bond (to Hf)", "isotope": "14N", "quadrupole_coupling_size_MHz": 0.674, "highest_NQR_line_MHz": 0.577}, "N16": {"Vzz_1e21_V_per_m2": 1.74, "asymmetry": 0.08, "Vzz_axis": "at 73° to its shortest bond (to Hf)", "isotope": "14N", "quadrupole_coupling_size_MHz": 0.86, "highest_NQR_line_MHz": 0.663}}}, "structure": {"cell": {"a": 8.698, "b": 8.701, "c": 8.708, "alpha": 109.4, "beta": 109.53, "gamma": 109.43}, "sites": [["Hf", "1a", 0, 0, 0], ["Hf", "1a", 0.0003, 0.4988, 0.5009], ["Hf", "1a", 0.0344, 0.7406, 0.2729], ["Hf", "1a", 0.2194, 0.9568, 0.745], ["Hf", "1a", 0.2521, 0.2051, 0.4489], ["Hf", "1a", 0.2537, 0.7054, 0.961], ["Hf", "1a", 0.295, 0.5288, 0.2456], ["Hf", "1a", 0.4754, 0.2478, 0.2118], ["Hf", "1a", 0.5093, 0.9967, 0.4893], ["Hf", "1a", 0.517, 0.4935, 0.0045], ["Hf", "1a", 0.5349, 0.7457, 0.7899], ["Hf", "1a", 0.7242, 0.4474, 0.744], ["Hf", "1a", 0.7468, 0.271, 0.0279], ["Hf", "1a", 0.7627, 0.78, 0.5295], ["Hf", "1a", 0.7833, 0.0215, 0.2396], ["Hf", "1a", 0.9593, 0.2307, 0.707], ["O", "1a", 0.0412, 0.4783, 0.2586], ["O", "1a", 0.0583, 0.2698, 0.5133], ["O", "1a", 0.2305, 0.4444, 0.9603], ["O", "1a", 0.2417, 0.9545, 0.006], ["O", "1a", 0.2792, 0.0042, 0.5434], ["O", "1a", 0.4547, 0.4559, 0.7199], ["O", "1a", 0.4911, 0.7478, 0.5279], ["O", "1a", 0.7694, 0.7133, 0.751], ["N", "1a", 0.0183, 0.0378, 0.7728], ["N", "1a", 0.2254, 0.2646, 0.2304], ["N", "1a", 0.2642, 0.7612, 0.2222], ["N", "1a", 0.2782, 0.7323, 0.7202], ["N", "1a", 0.4671, 0.2165, 0.9463], ["N", "1a", 0.5105, 0.227, 0.4607], ["N", "1a", 0.5352, 0.759, 0.0387], ["N", "1a", 0.5472, 0.5265, 0.2664], ["N", "1a", 0.732, 0.9792, 0.4498], ["N", "1a", 0.7351, 0.2541, 0.271], ["N", "1a", 0.7412, 0.2135, 0.7655], ["N", "1a", 0.7618, 0.0201, 0.9773], ["N", "1a", 0.7771, 0.5358, 0.0278], ["N", "1a", 0.958, 0.7177, 0.4792], ["N", "1a", 0.9708, 0.5035, 0.7343], ["N", "1a", 0.9977, 0.9504, 0.2273]], "relaxed_in": "r²SCAN", "starting_structure": "a calculated one from the Materials Project"}, "ground_state": {"method": "r²SCAN", "program": "dft", "energy_above_hull_meV_per_atom": 0, "magnetic_order": "none"}, "notes_on_the_results": {"notes": ["By Löwdin's projections, N14's p orbital along the axis of Vzz holds 1.42 electrons, and the two across it 1.45 each on average; N16's p orbital along the axis of Vzz holds 1.42 electrons, and the two across it 1.45 each on average; N4's p orbital along the axis of Vzz holds 1.46 electrons, and the two across it 1.43 each on average. These counts move charge from anions to cations, so they compare only between sites with like neighbours, and to about 0.03 electron. In our tests an imbalance of under 0.2 electron followed the gradient poorly.", "Where the asymmetry is near 1, Vzz's sign and axis say little."]}, "run_times": {"this_property": ["r²SCAN single point with electric field gradients (40 atoms, 96 k-points): 86 s on 16 vCPUs (AMD EPYC).", "r²SCAN single point (40 atoms, 96 k-points): 1.9 min on 16 vCPUs (AMD EPYC).", "Together these used 53 vCPU-minutes."]}}